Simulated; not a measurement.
{"material": "Cr(110) on Ti-ended PbTiO₃(100) (tetragonal perovskite structure)", "family": "metal films on oxides and halides", "design": {"metal": "Cr(110)", "substrate": "PbTiO3(100):Ti"}, "interface": "Cr(110) on Ti-ended PbTiO₃(100) (tetragonal perovskite structure)", "metal_structure": "bcc", "model": "A clean film on a clean face, at 0 K. It is strained to a common cell with at least six of its atoms to a layer, and never to a smaller one or a multiple of that, even where the two lattices match, so it usually meets the face at many different sites. The work of adhesion is the work to part them, or twice the metal's surface energy if that is less. The contact angle follows from it by the Young–Dupré equation.", "method": "r²SCAN+rVV10 with PAW at 450 eV, in our DFT code. The learned potential PET-MAD searched for the face's reconstruction and the film's placing, and DFT relaxed the lowest that it found, with the ceramic's lower half held and the film's outer layers rigid. There is no dipole correction. Each material's crystal and surface energy, and an insulator's band edges, were calculated once beforehand, and aren't among this design's timed runs.", "check_against_measurements": {"summary": "The work of adhesion was compared with published wetting, mostly read at second hand (Harding 1970, Ogino 1973, Li 1992, Gladkikh 2015, and others). Nearly all is of liquid drops, whose works were divided by 0.78, the median ratio of the liquids' measured tensions to the calculated surface energies. On 46 pairs, changes were 0.73 J/m² off, against 0.84 for predicting none, but changes of substrate alone were no better than predicting none, and Fe, Co and Ni on silica came out about 1 J/m² too low. So the least change is supported only for a change of metal. A single contact angle, fitted to all pairs, does better, at 0.60. Pairs that reacted in the laboratory were left out, though some are allowed here, such as Ti on MgO. The angle was not scored, and the height and the barrier are unchecked. Three pairs that were found later, on Y₂O₃ and BaTiO₃, were missed by 0.4 to 0.6 J/m², and leave those figures nearly as they are. Only 16 of the listed crystals were compared, so the rest are unchecked, as are films of Sb, Bi and compounds.", "properties": {"work of adhesion": {"bar": "missed, with an error in a change of 0.73 J/m² where at most 0.45 was allowed, and 73% of signs right where 80% were needed", "least_change_taken_as_resolved": "0.8 J/m²"}}, "failed": {"a work of adhesion's change between two substrates": "an error in a change of 0.68 J/m², against a bar of 0.45 and 0.60 for predicting no change"}}, "warnings": ["This face's ending names its highest atoms, or an ionic crystal's highest cation, which needn't make up its whole outer plane.", "A barrier below about 1 eV may be no barrier at all, since r²SCAN's Fermi level stops near its own conduction edge, which lies up to 0.8 eV below HSE06's.", "This method makes chromium far too magnetic, with 2.4 to 2.8 μB inside test films and a lattice constant of 2.945 Å in our DFT code, and 2.7 μB and 2.950 Å for the crystal in VASP, against a measured 0.62 μB and 2.884 Å (as quoted by Harris-Lee et al. 2021, arXiv:2103.02532). Held nonmagnetic, in cells of other strains, its surface energy was a quarter higher, and its work to part about 0.1 J/m² higher on three oxides and 1.0 higher on one nitride. So its values needn't be real chromium's.", "The pair was screened for reactions by a potential with no spin, which can miss this metal's.", "There is no Hubbard U, and no spin unless the metal is a magnet, so electrons that pass to the oxide's cations are poorly described.", "There is no spin–orbit coupling, which weakens the bonds of metallic bismuth, and lowers the conduction edge of a compound of lead or bismuth."], "work_of_adhesion_J_per_m2": 1.91, "work_to_part_J_per_m2": 1.91, "work_to_part_before_sides_relax_J_per_m2": 3.48, "work_to_part_by_PET_MAD_J_per_m2": 2.28, "given_back_as_sides_relax_J_per_m2": {"film": 0.12, "ceramic": 1.45}, "contact_angle_degrees": 113, "metal_surface_energy_J_per_m2": 3.13, "ceramic_surface_energy_mean_of_both_faces_J_per_m2": 1.07, "first_layer_above_highest_ceramic_atom_angstrom": 1.43, "first_layer_to_nearest_ceramic_atom": {"Cr–Ti": {"least_angstrom": 2.42, "mean_angstrom": 2.71, "film_atoms": 8, "film_atoms_near_the_least": 4, "near_means_within_angstrom": 0.35}, "Cr–O": {"least_angstrom": 2.04, "mean_angstrom": 2.1, "film_atoms": 8, "film_atoms_near_the_least": 8, "near_means_within_angstrom": 0.35}, "Cr–Pb": {"least_angstrom": 4.08, "mean_angstrom": 4.41, "film_atoms": 8, "film_atoms_near_the_least": 4, "near_means_within_angstrom": 0.35}}, "in_the_top_angstrom_of_a_cell_of_the_bare_face": "2 O and 1 Ti", "area_angstrom2": 49.0, "film_principal_strains": [0.052, -0.0508], "angle_as_laid_between_film_shortest_in_plane_bond_and_face_shortest_repeat_degrees": 12.3, "k_mesh": [5, 3, 1], "electron_barrier_with_HSE06_edges_eV": 0.16, "ceramic_HSE06_gap_on_its_mesh_eV": 2.93, "barrier_range_over_the_middle_atoms_eV": 0.46, "barrier_definition": "The bulk's HSE06 conduction edge, lined up on the electrostatic potential at the slab's middle atoms, less the slab's r²SCAN+rVV10 Fermi level. The range is the span of those atoms' line-ups. That span is between single sites of a thin, relaxed slab, and isn't the mean's error. In 173 test designs the innermost atoms alone moved the mean by at most about 0.25 eV.", "bulk_HSE06_and_r2SCAN_edges_seconds_on_16_CPUs": 9, "crystals": ["PbTiO₃ is indexed in P4mm, with a = 3.874 Å, c = 4.215 Å, as DFT relaxed it. It started from the Crystallography Open Database's entry 2107521, which PET-MAD relaxed first."], "structure_relaxed_by_PET_MAD": {"cell_angstrom": [[3.874, 4.215, 0.0], [-7.749, 4.215, 0.0], [0.0, 0.0, 28.703]], "elements": ["Ti", "Ti", "Ti", "O", "O", "O", "O", "O", "O", "Pb", "Pb", "Pb", "O", "O", "O", "Ti", "Ti", "Ti", "O", "O", "O", "O", "O", "O", "Pb", "Pb", "Pb", "O", "O", "O", "Ti", "Ti", "Ti", "O", "O", "O", "O", "O", "O", "Pb", "Pb", "Pb", "O", "O", "O", "Cr", "Cr", "Cr", "Cr", "Cr", "Cr", "Cr", "Cr", "Cr", "Cr", "Cr", "Cr", "Cr", "Cr", "Cr", "Cr", "Cr", "Cr", "Cr", "Cr", "Cr", "Cr", "Cr", "Cr", "Cr", "Cr", "Cr", "Cr", "Cr", "Cr", "Cr", "Cr"], "positions_angstrom": [[-1.852, 2.473, 15.2], [-2.034, 6.727, 15.277], [1.912, 2.083, 15.159], [2.165, 4.904, 15.598], [-2.029, 4.605, 15.906], [-5.993, 4.457, 15.16], [-3.791, 2.53, 15.546], [-3.955, 6.58, 15.181], [0.134, 2.89, 15.59], [-3.918, 4.201, 13.117], [-0.086, -0.06, 13.192], [0.064, 4.28, 13.148], [-1.873, 2.718, 13.264], [-1.869, 6.755, 13.21], [1.844, 2.673, 13.216], [-1.923, 2.317, 11.244], [-1.945, 6.462, 11.283], [1.92, 2.258, 11.256], [1.948, 4.753, 11.34], [-1.937, 4.685, 11.285], [-5.822, 4.699, 11.342], [-3.858, 2.645, 11.306], [-3.889, 6.821, 11.335], [0.003, 2.684, 11.288], [-3.874, 4.192, 9.332], [-3.874, 8.407, 9.332], [-0.0, 4.192, 9.332], [-1.937, 2.609, 9.332], [-1.937, 6.824, 9.332], [1.937, 2.609, 9.332], [-1.937, 2.232, 7.343], [-1.937, 6.447, 7.343], [1.937, 2.232, 7.343], [1.939, 4.669, 7.339], [-1.935, 4.669, 7.339], [-5.81, 4.669, 7.339], [-3.874, 2.63, 7.377], [-3.874, 6.845, 7.377], [0.0, 2.63, 7.377], [-3.878, 3.999, 5.5], [-3.878, 8.214, 5.5], [-0.003, 3.999, 5.5], [-1.937, 2.619, 5.501], [-1.937, 6.834, 5.501], [1.937, 2.619, 5.501], [-1.034, 3.472, 17.282], [-4.102, 6.554, 17.251], [0.869, 5.535, 17.218], [-5.955, 4.368, 17.242], [-0.724, 0.676, 17.332], [-3.688, 3.855, 17.121], [1.19, 2.816, 17.402], [-1.757, 5.844, 17.475], [0.29, 1.77, 19.181], [-2.63, 4.924, 19.224], [2.237, 3.9, 19.172], [-4.551, 2.835, 19.175], [-2.124, 2.332, 19.13], [-5.042, 5.462, 19.16], [-0.155, 4.443, 19.202], [-3.086, 7.564, 19.175], [-1.161, 3.356, 21.12], [-4.066, 6.518, 21.12], [0.776, 5.464, 21.12], [-6.004, 4.41, 21.12], [-0.676, 0.722, 21.12], [-3.582, 3.883, 21.12], [1.261, 2.83, 21.12], [-1.645, 5.991, 21.12], [0.292, 1.776, 23.203], [-2.614, 4.937, 23.203], [2.229, 3.883, 23.203], [-4.551, 2.83, 23.203], [-2.129, 2.303, 23.203], [-5.035, 5.464, 23.203], [-0.192, 4.41, 23.203], [-3.098, 7.571, 23.203]]}, "structure_relaxed_by_DFT": {"cell_angstrom": [[3.874, 4.215, 0.0], [-7.749, 4.215, 0.0], [0.0, 0.0, 28.703]], "elements": ["Ti", "Ti", "Ti", "O", "O", "O", "O", "O", "O", "Pb", "Pb", "Pb", "O", "O", "O", "Ti", "Ti", "Ti", "O", "O", "O", "O", "O", "O", "Pb", "Pb", "Pb", "O", "O", "O", "Ti", "Ti", "Ti", "O", "O", "O", "O", "O", "O", "Pb", "Pb", "Pb", "O", "O", "O", "Cr", "Cr", "Cr", "Cr", "Cr", "Cr", "Cr", "Cr", "Cr", "Cr", "Cr", "Cr", "Cr", "Cr", "Cr", "Cr", "Cr", "Cr", "Cr", "Cr", "Cr", "Cr", "Cr", "Cr", "Cr", "Cr", "Cr", "Cr", "Cr", "Cr", "Cr", "Cr"], "positions_angstrom": [[-1.892, 2.428, 15.139], [-2.018, 6.647, 15.206], [1.898, 2.037, 15.096], [2.068, 4.858, 15.564], [-1.962, 4.564, 15.857], [-5.986, 4.394, 15.185], [-3.821, 2.468, 15.47], [-3.964, 6.512, 15.155], [0.067, 2.781, 15.554], [-3.931, 4.193, 13.107], [-0.077, -0.089, 13.194], [0.04, 4.296, 13.182], [-1.856, 2.729, 13.227], [-1.839, 6.709, 13.183], [1.813, 2.679, 13.205], [-1.918, 2.316, 11.247], [-1.95, 6.453, 11.272], [1.904, 2.269, 11.264], [1.958, 4.741, 11.335], [-1.95, 4.671, 11.255], [-5.835, 4.695, 11.356], [-3.859, 2.642, 11.279], [-3.894, 6.815, 11.333], [-0.0, 2.683, 11.255], [-3.874, 4.192, 9.332], [-3.874, 8.407, 9.332], [0.0, 4.192, 9.332], [-1.937, 2.609, 9.332], [-1.937, 6.824, 9.332], [1.937, 2.609, 9.332], [-1.937, 2.232, 7.343], [-1.937, 6.447, 7.343], [1.937, 2.232, 7.343], [1.939, 4.669, 7.339], [-1.935, 4.669, 7.339], [-5.81, 4.669, 7.339], [-3.874, 2.63, 7.377], [-3.874, 6.845, 7.377], [0.0, 2.63, 7.377], [-3.878, 3.999, 5.5], [-3.878, 8.214, 5.5], [-0.003, 3.999, 5.5], [-1.937, 2.619, 5.501], [-1.937, 6.834, 5.501], [1.937, 2.619, 5.501], [-1.07, 3.409, 17.286], [-4.083, 6.507, 17.233], [0.788, 5.47, 17.196], [-6.02, 4.359, 17.261], [-0.694, 0.603, 17.296], [-3.614, 3.791, 17.154], [1.208, 2.743, 17.385], [-1.72, 5.845, 17.469], [0.286, 1.732, 19.371], [-2.63, 4.885, 19.392], [2.224, 3.848, 19.362], [-4.545, 2.793, 19.361], [-2.127, 2.278, 19.32], [-5.033, 5.424, 19.345], [-0.184, 4.376, 19.374], [-3.096, 7.534, 19.37], [-1.161, 3.322, 21.447], [-4.067, 6.483, 21.447], [0.776, 5.43, 21.447], [-6.004, 4.376, 21.447], [-0.677, 0.688, 21.447], [-3.583, 3.849, 21.447], [1.26, 2.795, 21.447], [-1.646, 5.956, 21.447], [0.292, 1.742, 23.53], [-2.614, 4.903, 23.53], [2.229, 3.849, 23.53], [-4.551, 2.795, 23.53], [-2.13, 2.268, 23.53], [-5.036, 5.43, 23.53], [-0.193, 4.376, 23.53], [-3.098, 7.537, 23.53]]}, "notes_on_the_results": {"warnings": ["The ceramic's top, from which the height is taken, is at its highest O, and 0.64 Å above the bare face's. Of the atoms in its outer 1 Å, 5 of 6 O have risen by 0.11 to 0.79 Å and 2 of 3 Ti have risen by 0.12 to 0.19 Å. The rest have kept their heights within 0.1 Å."]}, "run_times": ["search of a film's placings with PET-MAD (77 atoms): 51 s on 16 vCPUs (Intel Xeon).", "r²SCAN+rVV10 relaxation of a slab in our DFT code, 7 runs (32 to 77 atoms): 61 to 637 s each on 16 vCPUs (AMD EPYC, Intel Xeon).", "r²SCAN+rVV10 levels of a slab in our DFT code (77 atoms): 95 s on 16 vCPUs (Intel Xeon)."]}